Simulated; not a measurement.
{"formula": "PbCO3", "space_group": "Pnma", "property": "relaxed structure and ground state", "method": {"name": "SCAN", "program": "VASP 6.6.1", "in_general": "The crystal is relaxed with density functional theory in VASP, a plane-wave PAW code, using SCAN, a meta-GGA functional, with spin. DFT starts from a learned potential's guess (PET-MAD or PET-OMat) where that lies near the starting structure, and from the starting structure too where the guess goes far. A few collinear magnetic orders are tried wherever a moment survives, and the relaxation keeps the starting symmetry unless such an order lowers it. All this is at 0 K, for perfectly ordered crystals, without zero-point energy, spin–orbit coupling, a Hubbard U or long-range dispersion forces. VASP gives the energies, forces and stresses, and our own optimiser moves the atoms and the cell, with the stress corrected for the finite cutoff.", "caveats": ["Spin–orbit coupling, which is left out, may narrow this gap. In our tests on 186 insulators with lead, pooled over methods from PBE and r²SCAN to hybrids and G₀W₀, it took 0.3 eV off the gap in the median, and up to 1.4."]}, "values": {"volume_Å3_per_atom": 13.37, "density_g_per_cm3": 6.64, "formation_energy_eV_per_atom": -1.467, "band_gap_eV": 3.74, "least_direct_gap_eV": 3.8, "magnetic_order": "none"}, "structure": {"cell": {"a": 6.076, "b": 5.179, "c": 8.497}, "sites": [["Pb", "4c", 0.2446, 0.25, 0.0826], ["C", "4c", 0.0916, 0.25, 0.7364], ["O", "4c", 0.1013, 0.25, 0.5853], ["O", "8d", 0.0931, 0.0351, 0.8124]], "relaxed_in": "SCAN", "starting_structure": "a measured one from the Crystallography Open Database", "before_relaxation": {"space_group": "Pnma", "cell": {"a": 6.141, "b": 5.179, "c": 8.492}, "sites": [["Pb", "4c", 0.2456, 0.25, 0.083], ["C", "4c", 0.0872, 0.25, 0.7378], ["O", "4c", 0.0965, 0.25, 0.587], ["O", "8d", 0.0889, 0.0356, 0.814]]}}, "measured": ["Measured at an unlisted temperature: a = 6.141 Å, b = 5.179 Å and c = 8.492 Å (Chevrier et al., Zeitschrift für Kristallographie, 1992; COD 9008411). The relaxed volume is 1.0% smaller. In the measured cell, the relaxed fractional coordinates put every atom within 0.04 Å of its measured place."], "notes_on_the_results": {"notes": ["Relaxed PbCO₃: space group Pnma, 20 atoms in the primitive cell, 13.37 Å³ per atom, 6.64 g/cm³", "Neighbours: Pb has 9 O at 2.59 to 2.75 Å. C has 3 O at 1.29 Å. O1 has 1 C at 1.29 Å and 3 Pb (1 at 2.59 and 2 at 2.75 Å). O2 has 1 C at 1.29 Å and 3 Pb (1 at 2.64, 1 at 2.68 and 1 at 2.71 Å). The shortest Pb–C distance is 3.07 Å.", "Formation energy: −1.467 eV per atom, from fcc Pb (space group Fm-3m), graphite (space group P6_3/mmc) and O₂ molecules.", "Magnetism: no moments survive from a start with parallel spins.", "Band gap (SCAN): 3.74 eV, indirect, from a point near k = (0, 0.23, 0) to Γ. At their nearest, the two edges' k-points lie 0.27 Å⁻¹ apart. The least direct gap is 3.80 eV, at Γ. Spin–orbit coupling, which is left out, may narrow this gap. In our tests on 186 insulators with lead, pooled over methods from PBE and r²SCAN to hybrids and G₀W₀, it took 0.3 eV off the gap in the median, and up to 1.4. Here k is in the reciprocal axes of the conventional cell."]}, "run_times": {"this_calculation": ["VASP, SCAN single point (20 atoms, 24 k-points, spin-polarised, light settings): 6.1 min on 4 vCPUs (Intel Xeon).", "The learned potential PET-OMat, finite-difference Hessian to precondition DFT's relaxation, 2 runs (20 atoms): 10 to 13 s each on 4 vCPUs (AMD EPYC).", "VASP, SCAN relaxation, 2 runs (20 atoms): 4.8 min (72 k-points, 3 steps) and 7.2 min (24 k-points, 7 steps) on 16 vCPUs (Intel Xeon).", "VASP, SCAN single point with band energies (20 atoms, 36 k-points, bands at 87 k-points): 12 min on 16 vCPUs (AMD EPYC).", "Together these used 6.8 vCPU-hours."]}}